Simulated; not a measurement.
{"material": "amorphous In₅₅Zn₃₅Al₁₀ oxide", "nominal_atomic_percent": {"Al": 4.3, "In": 23.66, "O": 56.99, "Zn": 15.05}, "how_its_cells_were_made": "The learned potential PET-MAD-S 1.6 cooled 6 melts of about 100 atoms (starting temperature 3100 to 3500 K) at 67 to 78 K/ps, with its pressure corrected to DFT's, to 45% of their starting temperature, and then to 300 K in a few ps. VASP, in r²SCAN+rVV10 without spin, then relaxed each glass's atoms and volume at 0 K. Springs kept the hot anions from pairing. So fast a quench leaves more disorder than a real glass has, and the composition may really crystallise or unmix.", "cells": 6, "density": {"method": "The volume that VASP's r²SCAN+rVV10 gave after the learned potential's quench.", "known_error": "It was 4% from the measured density (root mean square) in 45 oxide glasses and dense films.", "g_per_cm3": 6.13}, "thermal_conductivity": {"method": "Calculated by the harmonic theory of Allen and Feldman, in r²SCAN+rVV10 without spin, by our plane-wave PAW DFT code. That relaxed each cell's atoms again at its volume, to 0.003 eV/Å, and found its force constants by perturbation theory, at 500 eV and Γ. They were interpolated to 4×4×4 wavevectors, with the long-ranged forces of the Born charges. A mode's diffusivity sums its couplings to the others by the heat flux, and we gave that sum's delta function a Gaussian's standard deviation of 1 meV, which is four spacings of the lower half of the modes. The modes have Bose–Einstein statistics, and the structure is frozen at every temperature. Anharmonicity, the long free paths of sound waves, any electrons' heat and a film's interfaces are left out.", "known_error": "It usually reads low, and it failed its check on films. For about 55 bulk oxide glasses at room temperature, it gave a median 0.8 of the measured value, and 0.65 to 1.1 for eight in ten. About a quarter of those were measured as diffusivities, which we multiplied by our own heat capacities. For 19 oxide and nitride films the median was 0.8 too, but that range was 0.5 to 1.6, and it predicted the changes between one laboratory's films no better than assuming none. In–Zn and In–Ga–Zn oxides read 0.45 to 0.75, and no oxide of Hf or Zr could be checked. Other temperatures are nearly unchecked, and the cold values can be much lower still, as Si₃N₄'s was at 100 K.", "numerical_tests": "In tests on three to fourteen oxide cells each, other k-points, a higher cutoff or HSE06 moved the value at 300 K by under 2%. Twice the atoms moved Al₂O₃'s by 2%, and SiO₂'s by −1 ± 8%. VASP's force constants, with our own sum, agreed within 3% in two cells.", "at_300_k_w_per_m_k": 0.757, "its_standard_error_over_the_cells": 0.007, "by_cell_at_300_k_w_per_m_k": {"1": 0.752, "2": 0.727, "3": 0.76, "4": 0.779, "5": 0.759, "6": 0.764}, "thermal_diffusivity_at_300_k_mm2_per_s": 0.298, "by_temperature_w_per_m_k": {"100 K": 0.439, "150 K": 0.568, "200 K": 0.656, "250 K": 0.716, "300 K": 0.757, "400 K": 0.806, "500 K": 0.832, "600 K": 0.847}}, "minimum_thermal_conductivity": {"method": "Cahill and Pohl's formula, for comparison, with the speeds of sound from Voigt's averages of VASP's r²SCAN+rVV10 elastic constants. For those a learned potential proposed how the ions follow a strain.", "known_error": "For about 75 oxides and nitrides, the value at 300 K was a median 1.0 times the measured one, and 0.7 to 1.6 for eight in ten. Such cells' Young's moduli average about a fifth under the measured ones, so the speeds are probably a tenth low.", "longitudinal_and_transverse_speeds_km_per_s": [4.94, 2.46], "at_300_k_w_per_m_k": 0.9, "at_high_temperature_w_per_m_k": 1.0}, "thermodynamics": {"method": "Our harmonic sums over the same r²SCAN+rVV10 modes of our DFT code, at constant volume.", "known_error": "They weren't checked against measurements. They leave out anharmonicity, expansion, the glass transition and the configurational entropy.", "heat_capacity_j_per_g_k": {"100 K": 0.189, "150 K": 0.272, "200 K": 0.336, "250 K": 0.382, "300 K": 0.415, "400 K": 0.456, "500 K": 0.479, "600 K": 0.493}, "vibrational_entropy_at_300_k_j_per_k_and_mole_of_atoms": 22.2, "zero_point_energy_mev_per_atom": 62.0}, "vibrations": {"method": "Our sums over the same harmonic r²SCAN+rVV10 modes and Allen–Feldman diffusivities of our DFT code, with the cells pooled. A participation ratio is 1 where all atoms share a mode's energy equally.", "known_error": "They weren't checked against measurements. In four cells of various glasses, VASP's wavenumbers agreed within about 5 cm⁻¹ (root mean square). So small a cell describes the lowest band poorly, and overstates a localised mode's participation ratio.", "columns": ["per cent of the modes", "their mean diffusivity in mm²/s", "per cent of the conductivity at 300 K", "their mean participation ratio at Γ", "per cent of the infrared intensity at Γ, by the Born charges of every cell"], "by_wavenumber_per_cm": {"0 to 50": [2.1, 0.811, 7.2, 0.2, 0.3], "50 to 100": [10.0, 0.45, 19.0, 0.28, 1.4], "100 to 150": [12.7, 0.385, 20.2, 0.32, 2.2], "150 to 200": [9.5, 0.345, 13.2, 0.36, 3.6], "200 to 250": [8.4, 0.254, 8.3, 0.36, 5.4], "250 to 300": [6.5, 0.179, 4.3, 0.31, 7.3], "300 to 350": [6.4, 0.192, 4.3, 0.27, 10.3], "350 to 400": [6.7, 0.234, 5.1, 0.29, 14.6], "400 to 450": [6.9, 0.245, 5.1, 0.27, 15.8], "450 to 500": [6.9, 0.248, 4.8, 0.28, 11.7], "500 to 550": [6.2, 0.232, 3.7, 0.25, 8.3], "550 to 600": [6.2, 0.185, 2.7, 0.2, 4.9], "600 to 650": [4.7, 0.125, 1.3, 0.14, 3.7], "650 to 700": [3.2, 0.074, 0.5, 0.09, 3.1], "700 to 750": [1.7, 0.059, 0.2, 0.05, 2.8], "750 to 800": [1.2, 0.057, 0.1, 0.05, 2.6], "800 to 850": [0.6, 0.035, 0.0, 0.04, 1.2], "850 to 900": [0.3, 0.018, 0.0, 0.02, 0.8], "900 to 950": [0.1, 0.007, 0.0, null, 0.0]}}, "dielectric_response": {"method": "Perturbation theory in r²SCAN+rVV10 by our DFT code, on a shifted 2×2×2 mesh, with the ions' part from the harmonic modes at Γ. One soft mode can dominate that part in a cell, so these are medians over every cell.", "known_error": "These weren't themselves checked against measurements. In 356 oxide cells both constants were a median 2% above those of a method in VASP, whose static constant erred by about 25% against measured oxides. That one was 1.6 to 1.8 times too high for five of nine films with much La or Zr, and only 0.4 to 0.6 of the four highest measured constants, those of Nb₂O₅, SrTa₂O₆, LaLuO₃ and a bismuth borate.", "electronic_dielectric_constant": 4.29, "static_dielectric_constant": 14.8, "mean_born_charges_e": {"Al": 2.73, "In": 3.19, "O": -2.09, "Zn": 2.12}}, "run_times": ["r²SCAN+rVV10 relaxation, perturbation theory with a field and Allen–Feldman sums in our DFT code, 6 runs (100 atoms): 556 to 823 s each on 16 vCPUs (AMD EPYC, Intel Xeon)."]}